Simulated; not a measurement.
{"formula": "Ti4RhIn3", "space_group": "P4/mmm", "property": "orbital make-up of the electronic states", "method": {"name": "r²SCAN, with Löwdin's projections of the states", "program": "our DFT code", "known_error": "In our tests on 61 crystals, our DFT code and VASP agreed within 0.05 eV on a centre and 1 point on a share nine times in ten, but another choice of orbitals often changes a share by 10 to 60% of itself, and typically moves a centre by 0.1 eV, or by 0.3 for an early metal's d and 0.7 for a metal's p."}, "notes": ["Our DFT code projects the states on free atoms' orbitals, made orthogonal by Löwdin's method, and our own script averages over energy, so counts and shares are approximate.", "A shell's centre is the mean energy of the middle 80% of its filled states, over all its element's atoms, and its marks are the means around their 10% and 90% points. Its count includes its share of the bonds, so a formally empty shell has one too.", "Energies are from the Fermi level, and states are counted down to −12 eV, or −17 for Ti 3d, In 5s and In 5p. A shell may have gaps between its marks, so its centre is a mean and needn't be a level. Weight in a distant band can pull a mark far out, and the centre too.", "Densities of states are of both spins, and are converged to about 5%, except beside narrow peaks and in dips. Those at the Fermi level are averaged over about 0.1 eV, so beside a steep edge they take in its tail.", "The rest of the states lies in shells that aren't named, such as most elements' outer s, or in no orbital, as between the atoms. Most metals' empty p shells aren't projected on, so their neighbours' counts and shares take in part of that weight.", "These states are calculated without spin–orbit coupling, which would split In 5p.", "The remaining notes are on the crystal's structure and ground state.", "r²SCAN can give a metal moments that are too large, or that the real one lacks, and can choose the wrong order."], "structure": {"cell": {"a": 2.947, "c": 16.579}, "sites": [["Ti", "2g", 0, 0, 0.1023], ["Ti", "2g", 0, 0, 0.3699], ["Rh", "1c", 0.5, 0.5, 0], ["In", "1d", 0.5, 0.5, 0.5], ["In", "2h", 0.5, 0.5, 0.238]], "relaxed_in": "r²SCAN", "starting_structure": "a calculated one from the Alexandria database"}, "values": {"filled_shells": {"Ti 3d": {"electrons_per_atom": 2.9, "centre_eV": -1.53, "lower_mark_eV": -4.2, "upper_mark_eV": -0.2}, "Rh 4d": {"electrons_per_atom": 8.3, "centre_eV": -3.33, "lower_mark_eV": -4.5, "upper_mark_eV": -1.8}, "In 5s": {"electrons_per_atom": 1.1, "centre_eV": -6.31, "lower_mark_eV": -9.1, "upper_mark_eV": -2.8}, "In 5p": {"electrons_per_atom": 2.5, "centre_eV": -3.17, "lower_mark_eV": -7.3, "upper_mark_eV": -1.0}}, "states_at_the_fermi_level_per_eV_per_atom": 0.81, "mean_states_per_eV_per_atom_in_ranges_from_the_fermi_level": {"−1.5 to 0 eV": 0.75, "−0.3 to 0 eV": 0.76, "0 to 0.3 eV": 0.67, "0 to 1.5 eV": 1.01}, "shares_at_the_fermi_level_percent": {"Ti 3d": 80, "Rh 4d": 6, "In 5p": 5, "In 5s": 1, "the rest": 8}, "states_at_the_fermi_level_per_eV_per_atom_of_its_element": {"Ti 3d": 1.29, "Rh 4d": 0.4, "In 5s": 0.022, "In 5p": 0.11}}, "ground_state": {"method": "r²SCAN", "program": "our DFT code", "energy_above_hull_meV_per_atom": 33, "magnetic_order": "antiferromagnetic"}, "notes_on_the_results": {"notes": ["Within 1.5 eV of the Fermi level the density of states, per eV and atom and averaged over about 0.1 eV, is highest (1.66) at +1.40 eV. Within 1.5 eV of the Fermi level it is lowest (0.60) at −1.25 eV."]}, "run_times": {"this_property": ["Our DFT code, r²SCAN single point with density of states, 2 runs (8 atoms, 1,936-point k-mesh for the density of states, spin-polarised): 58 s (432 k-points) and 1.8 min (1,296 k-points) on 16 vCPUs (AMD EPYC)."]}}